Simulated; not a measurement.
{"formula": "Sr2YAlS5", "space_group": "Cmc2_1", "property": "orbital make-up of the electronic states", "method": {"name": "r²SCAN, with Löwdin's projections of the states", "program": "our DFT code", "known_error": "In our tests on 61 crystals, our DFT code and VASP agreed within 0.05 eV on a centre and 1 point on a share nine times in ten, but another choice of orbitals often changes a share by 10 to 60% of itself, and typically moves a centre by 0.1 eV, or by 0.3 for an early metal's d and 0.7 for a metal's p."}, "notes": ["Our DFT code projects the states on free atoms' orbitals, made orthogonal by Löwdin's method, and our own script averages over energy, so counts and shares are approximate.", "A shell's centre is the mean energy of the middle 80% of its filled states, over all its element's atoms, and its marks are the means around their 10% and 90% points. Its count includes its share of the bonds, so a formally empty shell has one too.", "Energies are from the valence-band top, and states are counted down to −17 eV. A shell may have gaps between its marks, so its centre is a mean and needn't be a level. Weight in a distant band can pull a mark far out, and the centre too.", "The shares of the highest filled and the lowest empty state are means over any states that are degenerate with them. Those within 0.3 eV can differ, since a flatter band nearby can outweigh that state.", "The rest of the states lies in shells that aren't named, such as most elements' outer s, or in no orbital, as between the atoms. Most metals' empty p shells aren't projected on, so their neighbours' counts and shares take in part of that weight.", "The empty d shell of Sr is projected on for the shares, and not for the counts.", "The d shells of Sr and Y are wide enough to take in part of the neighbours' states, so their weight in the filled states can be too high.", "The remaining notes are on the crystal's structure and ground state.", "The gap in r²SCAN is typically 20 to 30% too narrow, by our tests."], "structure": {"cell": {"a": 3.943, "b": 17.657, "c": 12.423}, "sites": [["Sr", "4a", 0, 0.1146, 0], ["Sr", "4a", 0, 0.1262, 0.3548], ["Y", "4a", 0, 0.2066, 0.6523], ["Al", "4a", 0, 0.4437, 0.253], ["S", "4a", 0, 0.0427, 0.6549], ["S", "4a", 0, 0.2935, 0.0056], ["S", "4a", 0, 0.3196, 0.3066], ["S", "4a", 0, 0.3547, 0.6745], ["S", "4a", 0, 0.4975, 0.9086]], "relaxed_in": "r²SCAN", "starting_structure": "a calculated one from the Alexandria database"}, "values": {"filled_shells": {"Y 4d": {"electrons_per_atom": 1.8, "centre_eV": null, "lower_mark_eV": null, "upper_mark_eV": -0.9}, "Al 3p": {"electrons_per_atom": 1.7, "centre_eV": null, "lower_mark_eV": null, "upper_mark_eV": -2.1}, "S 3p": {"electrons_per_atom": 5.0, "centre_eV": -1.62, "lower_mark_eV": -3.4, "upper_mark_eV": -0.5}}, "shares_within_0.3_eV_of_the_valence_band_top_percent": {"S 3p": 93, "Sr 4d": 3, "Y 4d": 2, "the rest": 2}, "shares_within_0.3_eV_of_the_conduction_band_bottom_percent": {"Y 4d": 51, "Sr 4d": 30, "S 3p": 7, "Al 3p": 3, "the rest": 9}, "shares_of_the_highest_filled_state_percent": {"S 3p": 95, "Y 4d": 2, "Sr 4d": 1, "the rest": 2}, "shares_of_the_lowest_empty_state_percent": {"Y 4d": 49, "Sr 4d": 37, "S 3p": 4, "Al 3p": 2, "the rest": 8}}, "ground_state": {"method": "r²SCAN", "program": "our DFT code", "energy_above_hull_meV_per_atom": 20, "magnetic_order": "none"}, "notes_on_the_results": {"notes": ["Part of Y 4d lies far down, among the s bands, which pull its lower mark down to −11.3 eV, and can pull its centre too, which comes out at −2.99 eV, so neither is given as a value.", "Part of Al 3p lies far down, among the s bands, which pull its lower mark down to −12.2 eV, and can pull its centre too, which comes out at −6.20 eV, so neither is given as a value."]}, "run_times": {"this_property": ["Our DFT code, r²SCAN single point with density of states, 2 runs (18 atoms, 147 k-points, 1,125-point k-mesh for the density of states): 95 s to 1.7 min each on 16 vCPUs (AMD EPYC).", "Of these, the runs added for the analysis of the shells (methods run: r²SCAN) used 25 vCPU-minutes.", "Of these, the runs added for the analysis of the band edges (methods run: r²SCAN) used 27 vCPU-minutes.", "A calculation may also rest on runs that weren't added for it."]}}